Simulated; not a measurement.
{"formula": "ScMgZrTi", "space_group": "P4mm", "property": "Bader charges", "method": {"name": "r²SCAN, with Bader's analysis of the density", "program": "our DFT code", "known_error": "In our tests on over 100 crystals, our DFT code's and VASP's mean charges of an element differed by 0.01 e in the median, and by about 0.3 e at most, in perchlorates, where our DFT code's match a calculation with all the electrons."}, "notes": ["A Bader charge is not an oxidation state: in a salt it's usually smaller, and in an alloy it also counts how the atoms share the space.", "Our own script averages the atoms' charges, and gives any maximum of the density on a bond between two like atoms of a non-metal or metalloid to those atoms.", "Electrons between the atoms, as in an electride, count as an atom's unless the density has a maximum there."], "caution": "The crystal's structure or ground state is in some doubt; see the notes after the results.", "structure": {"cell": {"a": 3.067, "c": 9.315}, "sites": [["Sc", "1a", 0, 0, 0], ["Mg", "1b", 0.5, 0.5, 0.2712], ["Zr", "1a", 0, 0, 0.542], ["Ti", "1b", 0.5, 0.5, 0.7638]], "relaxed_in": "r²SCAN", "starting_structure": "a calculated one from the Alexandria database"}, "values": {"mean_charges_e": {"Sc": 0.9, "Mg": 0.31, "Zr": -0.77, "Ti": -0.44}, "mean_basin_volumes_Å3": {"Sc": 16.6, "Mg": 18.3, "Zr": 30.3, "Ti": 22.4}}, "ground_state": {"method": "r²SCAN", "program": "our DFT code", "energy_above_hull_meV_per_atom": 66, "magnetic_order": "antiferromagnetic", "kind_of_order_is_decided_in_this_method": false}, "notes_on_the_results": {"notes": ["The remaining notes are on the crystal's structure and ground state.", "The magnetic order is undecided, since the lowest states are too close to rank with confidence. DFT often gives a metal weak moments that the real one lacks, so this one's may not be real."]}, "run_times": {"this_property": ["Our DFT code, r²SCAN single point with Bader charges (8 atoms, 1,350 k-points, spin-polarised): 58 s on 16 vCPUs (AMD EPYC)."]}}